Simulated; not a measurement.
{"formula": "Ba2PtO3", "space_group": "Immm", "property": "phonon spectrum", "method": {"name": "harmonic phonons by finite displacements in r²SCAN", "program": "Our DFT code for the forces and phonopy 4.13 for the interpolation, with our own scripts for the force constants and sums", "known_error": "In our tests of r²SCAN, 11 of 136 crystals with a measured structure had an imaginary mode, and in 7 crystals whose lowest mode was at 20i to 73i cm⁻¹, VASP's lay within 9 cm⁻¹ of it."}, "notes": ["The force constants are from frozen waves at 5 distinct wavevectors, on a superlattice that is at least 7 Å across.", "The LO–TO splitting is from Born charges and ε∞ found by perturbation theory in our DFT code with r²SCAN.", "The optical frequencies at Γ are without the shift of the longitudinal modes.", "The zone's boundary is listed only where a wave doubles the cell.", "The dispersion's lines are in the reciprocal axes of the conventional cell, and run from Γ up to the wave that doubles the primitive cell. A point with * is interpolated, which is least sure for the lowest branches, and can make a real mode imaginary. At ζ = 0 the longitudinal modes have their shift for that direction. On a superlattice under 10 Å across, a low mode with * can be off by half or more, as one was in our test of HfVGe.", "A negative frequency is an imaginary one.", "Wavevectors q are in the reciprocal axes of the conventional cell.", "The values leave out spin–orbit coupling."], "caution": "Some of these results are doubtful; see the notes after them.", "values": {"has_imaginary_modes": true, "most_imaginary_frequency_cm-1": -172, "most_imaginary_at": "q = (1/2, 1/2, 0)", "highest_frequency_cm-1": 747, "optical_frequencies_at_gamma_cm-1": [-144, 72, 86, 92, 100, 140, 145, 155, 174, 242, 251, 306, 434, 532, 534], "highest_longitudinal_frequency_at_gamma_cm-1": 663, "frequencies_at_zone_boundary_cm-1": {"q = (1/2, 1/2, 0)": [-172, 33, 84, 98, 102, 115, 130, 130, 131, 135, 190, 198, 249, 269, 322, 455, 525, 743], "q = (0, 1/2, 1/2)": [-158, -130, 85, 97, 100, 102, 109, 116, 147, 148, 199, 212, 281, 344, 375, 473, 530, 747], "q = (0, 0, 1)": [-140, -71, 44, 48, 62, 68, 97, 105, 141, 142, 171, 192, 238, 254, 309, 518, 534, 566], "q = (1/2, 0, 1/2)": [-121, -102, 73, 78, 80, 83, 94, 98, 147, 161, 161, 272, 291, 331, 332, 463, 532, 533]}, "dispersion_cm-1": {"(ζ, 0, 0)": {"ζ = 0": [-144, 0, 0, 0, 72, 86, 92, 100, 145, 155, 174, 175, 242, 306, 333, 434, 532, 534], "ζ = 1/4*": [-131, -48, 45, 48, 83, 84, 95, 97, 134, 147, 180, 236, 257, 319, 340, 441, 533, 535], "ζ = 1/2*": [-120, -103, 74, 77, 81, 88, 93, 98, 145, 152, 170, 272, 287, 332, 336, 457, 533, 534], "ζ = 3/4*": [-129, -88, 61, 66, 75, 79, 98, 126, 142, 152, 154, 248, 255, 292, 321, 487, 533, 538], "ζ = 1": [-140, -71, 44, 48, 62, 68, 97, 105, 141, 142, 171, 192, 238, 254, 309, 518, 534, 566]}, "(0, ζ, 0)": {"ζ = 0": [-144, 0, 0, 0, 72, 86, 92, 131, 140, 145, 155, 174, 242, 251, 329, 434, 532, 663], "ζ = 1/4*": [-136, -107, 58, 69, 91, 94, 104, 130, 134, 144, 172, 194, 266, 298, 364, 447, 534, 706], "ζ = 1/2*": [-158, -130, 85, 90, 101, 108, 110, 117, 146, 147, 200, 212, 281, 340, 381, 469, 531, 747], "ζ = 3/4*": [-133, -124, 70, 75, 76, 98, 121, 130, 140, 140, 160, 192, 268, 309, 342, 493, 516, 678], "ζ = 1": [-140, -71, 44, 48, 62, 68, 97, 105, 141, 142, 171, 192, 238, 254, 309, 518, 534, 566]}, "(0, 0, ζ)": {"ζ = 0": [-144, 0, 0, 0, 73, 86, 92, 100, 140, 155, 174, 195, 242, 251, 306, 532, 534, 570], "ζ = 1/4*": [-143, 13, 15, 31, 61, 83, 90, 101, 140, 155, 174, 195, 241, 252, 307, 530, 534, 570], "ζ = 1/2*": [-142, -10, 25, 29, 61, 76, 83, 103, 140, 153, 173, 193, 240, 253, 308, 525, 534, 569], "ζ = 3/4*": [-140, -60, 38, 41, 68, 74, 86, 105, 141, 147, 172, 192, 239, 254, 309, 520, 534, 567], "ζ = 1": [-140, -71, 44, 48, 62, 68, 97, 105, 141, 142, 171, 192, 238, 254, 309, 518, 534, 566]}}, "density_of_states": {"bin_width_cm-1": 40, "percent_of_modes": [1, 6, 22, 17, 5, 4, 7, 4, 5, 1, 0, 5, 1, 6, 1, 1, 1, 1, 2], "percent_imaginary": 10.9}, "mean_frequency_cm-1": null, "zero_point_energy_meV_per_atom": null, "vibrational_entropy_J_per_K_mol_atoms": null, "isochoric_heat_capacity_J_per_K_mol_atoms": null}, "structure": {"cell": {"a": 3.903, "b": 4.079, "c": 13.294}, "sites": [["Ba", "4i", 0, 0, 0.3548], ["Pt", "2a", 0, 0, 0], ["O", "2d", 0.5, 0, 0.5], ["O", "4i", 0, 0, 0.1554]], "relaxed_in": "r²SCAN", "starting_structure": "a calculated one, made by putting other elements into a structure from the Materials Project or the Crystallography Open Database and relaxing it with the learned potential PET-OMat"}, "ground_state": {"method": "r²SCAN", "program": "our DFT code", "energy_above_hull_meV_per_atom": 0, "magnetic_order": "none"}, "notes_on_the_results": {"notes": ["There are imaginary modes at 5 of the 5 wavevectors that were calculated. The lowest calculated mode is 172i cm⁻¹ at q = (1/2, 1/2, 0). It has 99% of its kinetic energy on O, and moves the atoms mostly along c. O moves furthest. So the crystal would distort at 0 K, unless zero-point motion prevents it. Heat can make such a structure stable, which harmonic phonons can't show.", "The sums over the modes don't count as values, since they need every mode to be real. With every imaginary mode, which is 10.9% of all, taken as a real one of the same size, the sums over the zone give a mean frequency of 224 cm⁻¹, a zero-point energy of 41.7 meV per atom, and at 298 K an entropy of 30.8 and a heat capacity of 22.0 J/(K·mol of atoms). The lowest gap in the spectrum runs from 382 to 434 cm⁻¹.", "The remaining notes are on the crystal's structure and ground state.", "In r²SCAN, a gap as narrow as this crystal's is often half the real one, or less."]}, "run_times": {"this_property": ["Our DFT code, r²SCAN single point, 9 runs (6 atoms, 512 k-points): 17 to 37 s each on 4 vCPUs (AMD EPYC), summing to 5.0 min.", "Our DFT code, r²SCAN single point, 24 runs (12 atoms, 256 k-points): 14 to 23 s each on 16 vCPUs (AMD EPYC), summing to 7.3 min.", "Our DFT code, r²SCAN DFPT permittivity and Born charges with their ground state (6 atoms, 240 k-points, further k-points of its own for the field's response): 18 s on 16 vCPUs (AMD EPYC).", "phonopy, phonon spectrum and thermal properties from given force constants (6 atoms): 2 s on 4 vCPUs (AMD EPYC).", "phonopy, phonon density of states from given force constants (6 atoms): 2 s on 4 vCPUs (AMD EPYC).", "phonopy, phonon dispersion from given force constants (6 atoms): 1 s on 4 vCPUs (AMD EPYC).", "Together these used 2.4 vCPU-hours."]}}